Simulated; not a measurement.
{"formula": "AgTe", "space_group": "Pnma", "property": "relaxed structure and ground state", "method": {"name": "optB86b-vdW", "program": "VASP 6.6.1", "in_general": "The crystal is relaxed with density functional theory in VASP, a plane-wave PAW code, using optB86b-vdW, a nonlocal van der Waals functional, with spin. DFT starts from a learned potential's guess (PET-MAD or PET-OMat) where that lies near the starting structure, and from the starting structure too where the guess goes far. A few collinear magnetic orders are tried wherever a moment survives, and the relaxation keeps the starting symmetry unless such an order lowers it. All this is at 0 K, for perfectly ordered crystals, without zero-point energy, spin–orbit coupling or a Hubbard U. VASP gives the energies, forces and stresses, and our own optimiser moves the atoms and the cell, with the stress corrected for the finite cutoff.", "caveats": ["Spin–orbit coupling, which is left out, may narrow or close this gap. In our tests on 257 tellurides, pooled over methods from PBE and r²SCAN to hybrids and G₀W₀, it took 0.2 eV off the gap in the median, and up to 0.6."]}, "values": {"volume_Å3_per_atom": 25.79, "density_g_per_cm3": 7.58, "formation_energy_eV_per_atom": -0.005, "band_gap_eV": 0.34, "least_direct_gap_eV": 0.37, "magnetic_order": "none"}, "structure": {"cell": {"a": 19.959, "b": 8.932, "c": 4.63}, "sites": [["Ag", "4c", 0.0576, 0.25, 0.2247], ["Ag", "4c", 0.345, 0.25, 0.2217], ["Ag", "8d", 0.0664, 0.0006, 0.6273], ["Te", "4c", 0.2418, 0.25, 0.805], ["Te", "4c", 0.4725, 0.25, 0.7865], ["Te", "8d", 0.1589, 0.0244, 0.0794]], "relaxed_in": "optB86b-vdW", "starting_structure": "a measured one from the Crystallography Open Database", "before_relaxation": {"space_group": "Pnma", "cell": {"a": 20.1, "b": 8.882, "c": 4.614}, "sites": [["Ag", "4c", 0.0513, 0.25, 0.1669], ["Ag", "4c", 0.3442, 0.25, 0.2433], ["Ag", "8d", 0.0656, 0.0201, 0.6499], ["Te", "4c", 0.2368, 0.25, 0.851], ["Te", "4c", 0.4664, 0.25, 0.8417], ["Te", "8d", 0.1578, 0.0228, 0.0999]]}}, "measured": ["Measured at an unlisted temperature: a = 20.100 Å, b = 8.882 Å and c = 4.614 Å (Bindi et al., American Mineralogist 89, 1043, 2004; COD 9003495). The relaxed volume is 0.2% larger. In the measured cell, the relaxed fractional coordinates put every atom within 0.30 Å of its measured place. One Ag atom's 2 nearest Ag in the measured crystal lie at a mean of 3.04 Å, and in the relaxed one the same atoms lie at a mean of 2.89 Å. Either the calculation or the measurement may be at fault, since published coordinates are often much less sure than the cell."], "notes_on_the_results": {"notes": ["Relaxed AgTe: space group Pnma, 32 atoms in the primitive cell, 25.79 Å³ per atom, 7.58 g/cm³", "Neighbours: Ag1 has 4 Te (1 at 2.83, 1 at 2.91 and 2 at 2.93 Å) and 6 Ag (2 at 2.91, 2 at 3.41 and 2 at 3.56 Å). Ag2 has 6 Te at 2.82 to 3.65 Å and 2 Ag at 2.89 Å [2 more Te at 3.85 Å]. Ag3 has 4 Te at 2.80 to 3.14 Å and 5 Ag (3 at 2.89 to 2.91 and 2 at 3.41 to 3.56 Å). Te1 has 2 Ag at 2.82 and 3.40 Å and 4 Te (2 at 2.90 and 2 at 3.32 Å). Te2 has 8 Ag (7 at 2.83 to 3.25 and 1 at 3.65 Å). Te3 has 4 Ag at 2.80 to 3.14 Å and 2 Te at 2.90 and 3.32 Å.", "Formation energy: −0.005 eV per atom, from fcc Ag (space group Fm-3m) and trigonal Te (space group P3_121).", "Magnetism: no moments survive from a start with parallel spins.", "Band gap (optB86b-vdW): 0.34 eV, indirect, from a point near k = (0, 0, 0.11) to Γ. At their nearest, the two edges' k-points lie 0.15 Å⁻¹ apart. The least direct gap is 0.37 eV, at Γ. Spin–orbit coupling, which is left out, may narrow or close this gap. In our tests on 257 tellurides, pooled over methods from PBE and r²SCAN to hybrids and G₀W₀, it took 0.2 eV off the gap in the median, and up to 0.6. Here k is in the reciprocal axes of the conventional cell."]}, "run_times": {"this_calculation": ["The learned potential PET-MAD, first guess at the structure, which DFT may not use (32 atoms): 17 s on 4 vCPUs (Intel Xeon).", "VASP, optB86b-vdW single point, 3 runs (32 atoms): from 8.0 min (30 k-points) to 12 min (48 k-points) on 32 vCPUs (AMD EPYC), summing to 29 min.", "The learned potential PET-OMat, finite-difference Hessian to precondition DFT's relaxation (32 atoms): 9 s on 4 vCPUs (Intel Xeon).", "VASP, optB86b-vdW relaxation (32 atoms, 12 k-points, 11 steps): 34 min on 32 vCPUs (AMD EPYC).", "VASP, optB86b-vdW single point with band energies (32 atoms, 30 k-points, bands at 88 k-points): 26 min on 32 vCPUs (AMD EPYC).", "Together these used 48 vCPU-hours."]}}